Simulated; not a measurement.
{"formula": "Co2Si(P2O7)2", "space_group": "C2/c", "property": "infrared spectrum", "method": {"name": "r²SCAN+U (U = 2.3 eV on Co), from the harmonic vibrations at Γ and the Born charges, with those charges from Berry phases, and with the electronic permittivity in HSE06", "program": "dft", "known_error": "In our tests of r²SCAN on 200 measured infrared and Raman lines of 41 crystals, half of the frequencies were within 1.6% and nine in ten within 7%, soft ones worst, but no intensity was compared with a measurement; none of those tests was on a magnet."}, "notes": ["In our tests HSE06's electronic permittivity was 5% below the measured one in MnO, and 7 to 25% below PBEsol+U's in four oxides.", "By symmetry, the optical modes are 31Ag + 32Bg, seen in Raman spectra alone; and 30Au + 30Bu, seen in infrared spectra alone.", "Only a few kinds of bond are examined in naming a mode's motion, so it may also stretch others.", "The lines are at their harmonic, transverse frequencies. Stability away from Γ wasn't calculated. Intensities are areas, averaged over directions and for a mole of the formula as it's written. A relative one has the largest as 100, and is null where symmetry forbids the line. Brackets give the direction of the field that is absorbed. Only the main shares of the kinetic energy are given.", "The remaining notes are on the crystal's structure and ground state.", "In our tests on oxides, the gap in r²SCAN with a U missed measured ones by 0.5 eV on average, and was about as often too wide as too narrow.", "r²SCAN+U can choose the wrong magnetic order, or give one to a crystal that really has none."], "caution": "Some of these results are doubtful; see the notes after them.", "structure": {"cell": {"a": 16.95, "b": 4.956, "c": 12.269, "beta": 103.25}, "sites": [["Co", "8f", 0.2466, 0.1489, 0.1305], ["Si", "4e", 0, 0.8418, 0.25], ["P", "8f", 0.1249, 0.3658, 0.6339], ["P", "8f", 0.1359, 0.1682, 0.414], ["O", "8f", 0.0445, 0.3488, 0.6762], ["O", "8f", 0.0644, 0.0321, 0.33], ["O", "8f", 0.094, 0.2194, 0.516], ["O", "8f", 0.1426, 0.3449, 0.1179], ["O", "8f", 0.1538, 0.4311, 0.3663], ["O", "8f", 0.1924, 0.1962, 0.7039], ["O", "8f", 0.2048, 0.0269, 0.953]], "relaxed_in": "r²SCAN+U (U = 2.3 eV on Co)", "starting_structure": "a measured one from the Crystallography Open Database"}, "values": {"infrared_active_lines": 60, "strongest_line_cm-1": 969, "its_intensity_km_per_mol": 3000, "total_intensity_km_per_mol": 16669, "highest_polar_longitudinal_frequency_cm-1": 1314, "lines": [{"frequency_cm-1": 53, "symmetry": "Bg", "relative_intensity": null, "raman_active": true, "kinetic_energy": "O 60%, Co 22%, P 16%"}, {"frequency_cm-1": 86, "symmetry": "Bu (⊥ b)", "relative_intensity": 0, "raman_active": false, "kinetic_energy": "O 52%, P 24%, Co 22%"}, {"frequency_cm-1": 92, "symmetry": "Ag", "relative_intensity": null, "raman_active": true, "kinetic_energy": "O 53%, Co 21%, P 17%"}, {"frequency_cm-1": 100, "symmetry": "Au (∥ b)", "relative_intensity": 0, "raman_active": false, "kinetic_energy": "O 67%, Co 20%"}, {"frequency_cm-1": 104, "symmetry": "Ag", "relative_intensity": null, "raman_active": true, "kinetic_energy": "O 61%, P 26%"}, {"frequency_cm-1": 104, "symmetry": "Bg", "relative_intensity": null, "raman_active": true, "kinetic_energy": "O 55%, Co 24%, P 17%"}, {"frequency_cm-1": 108, "symmetry": "Au (∥ b)", "relative_intensity": 0, "raman_active": false, "kinetic_energy": "O 56%, Co 31%"}, {"frequency_cm-1": 112, "symmetry": "Bg", "relative_intensity": null, "raman_active": true, "kinetic_energy": "O 64%, P 26%"}, {"frequency_cm-1": 114, "symmetry": "Bu (⊥ b)", "relative_intensity": 3, "raman_active": false, "kinetic_energy": "Co 56%, O 36%"}, {"frequency_cm-1": 117, "symmetry": "Ag", "relative_intensity": null, "raman_active": true, "kinetic_energy": "O 53%, Co 29%"}, {"frequency_cm-1": 130, "symmetry": "Bu (⊥ b)", "relative_intensity": 0, "raman_active": false, "kinetic_energy": "O 83%"}, {"frequency_cm-1": 138, "symmetry": "Au (∥ b)", "relative_intensity": 0, "raman_active": false, "kinetic_energy": "Co 73%, O 21%"}, {"frequency_cm-1": 141, "symmetry": "Bu (⊥ b)", "relative_intensity": 2, "raman_active": false, "kinetic_energy": "O 64%, P 20%, Co 15%"}, {"frequency_cm-1": 142, "symmetry": "Bg", "relative_intensity": null, "raman_active": true, "kinetic_energy": "O 62%, Co 19%"}, {"frequency_cm-1": 148, "symmetry": "Bg", "relative_intensity": null, "raman_active": true, "kinetic_energy": "O 58%, Co 22%, P 19%"}, {"frequency_cm-1": 158, "symmetry": "Bg", "relative_intensity": null, "raman_active": true, "kinetic_energy": "O 52%, Co 26%, P 21%"}, {"frequency_cm-1": 160, "symmetry": "Ag", "relative_intensity": null, "raman_active": true, "kinetic_energy": "O 54%, Co 26%, P 20%"}, {"frequency_cm-1": 163, "symmetry": "Au (∥ b)", "relative_intensity": 0, "raman_active": false, "kinetic_energy": "O 63%, P 20%"}, {"frequency_cm-1": 164, "symmetry": "Ag", "relative_intensity": null, "raman_active": true, "kinetic_energy": "Co 56%, O 42%"}, {"frequency_cm-1": 173, "symmetry": "Bg", "relative_intensity": null, "raman_active": true, "kinetic_energy": "O 57%, Co 37%"}, {"frequency_cm-1": 176, "symmetry": "Bu (⊥ b)", "relative_intensity": 0, "raman_active": false, "kinetic_energy": "O 82%"}, {"frequency_cm-1": 177, "symmetry": "Ag", "relative_intensity": null, "raman_active": true, "kinetic_energy": "O 73%"}, {"frequency_cm-1": 180, "symmetry": "Au (∥ b)", "relative_intensity": 0, "raman_active": false, "kinetic_energy": "O 77%, P 17%"}, {"frequency_cm-1": 188, "symmetry": "Ag", "relative_intensity": null, "raman_active": true, "kinetic_energy": "Co 46%, O 45%"}, {"frequency_cm-1": 188, "symmetry": "Au (∥ b)", "relative_intensity": 2, "raman_active": false, "kinetic_energy": "O 65%, Co 23%"}, {"frequency_cm-1": 200, "symmetry": "Bg", "relative_intensity": null, "raman_active": true, "kinetic_energy": "O 58%, Co 32%"}, {"frequency_cm-1": 202, "symmetry": "Ag", "relative_intensity": null, "raman_active": true, "kinetic_energy": "O 63%, Co 31%"}, {"frequency_cm-1": 209, "symmetry": "Bu (⊥ b)", "relative_intensity": 1, "raman_active": false, "kinetic_energy": "O 60%, Co 36%"}, {"frequency_cm-1": 209, "symmetry": "Bg", "relative_intensity": null, "raman_active": true, "kinetic_energy": "O 57%, Co 31%"}, {"frequency_cm-1": 214, "symmetry": "Ag", "relative_intensity": null, "raman_active": true, "kinetic_energy": "O 78%, P 20%"}, {"frequency_cm-1": 219, "symmetry": "Au (∥ b)", "relative_intensity": 7, "raman_active": false, "kinetic_energy": "O 54%, Co 38%"}, {"frequency_cm-1": 220, "symmetry": "Bu (⊥ b)", "relative_intensity": 2, "raman_active": false, "kinetic_energy": "O 62%, Co 32%"}, {"frequency_cm-1": 229, "symmetry": "Au (∥ b)", "relative_intensity": 0, "raman_active": false, "kinetic_energy": "O 75%, P 22%"}, {"frequency_cm-1": 233, "symmetry": "Bg", "relative_intensity": null, "raman_active": true, "kinetic_energy": "O 87%"}, {"frequency_cm-1": 239, "symmetry": "Au (∥ b)", "relative_intensity": 0, "raman_active": false, "kinetic_energy": "O 83%"}, {"frequency_cm-1": 255, "symmetry": "Bg", "relative_intensity": null, "raman_active": true, "kinetic_energy": "Co 46%, O 45%"}, {"frequency_cm-1": 255, "symmetry": "Ag", "relative_intensity": null, "raman_active": true, "kinetic_energy": "O 74%, Co 19%"}, {"frequency_cm-1": 257, "symmetry": "Bu (⊥ b)", "relative_intensity": 3, "raman_active": false, "kinetic_energy": "O 80%"}, {"frequency_cm-1": 257, "symmetry": "Ag", "relative_intensity": null, "raman_active": true, "kinetic_energy": "O 73%, Co 17%"}, {"frequency_cm-1": 274, "symmetry": "Au (∥ b)", "relative_intensity": 0, "raman_active": false, "kinetic_energy": "O 66%, Co 24%"}, {"frequency_cm-1": 277, "symmetry": "Bu (⊥ b)", "relative_intensity": 3, "raman_active": false, "kinetic_energy": "O 67%, Co 26%"}, {"frequency_cm-1": 288, "symmetry": "Bg", "relative_intensity": null, "raman_active": true, "kinetic_energy": "O 59%, P 18%"}, {"frequency_cm-1": 296, "symmetry": "Au (∥ b)", "relative_intensity": 0, "raman_active": false, "kinetic_energy": "O 75%, Co 17%"}, {"frequency_cm-1": 297, "symmetry": "Ag", "relative_intensity": null, "raman_active": true, "kinetic_energy": "O 71%"}, {"frequency_cm-1": 300, "symmetry": "Bu (⊥ b)", "relative_intensity": 3, "raman_active": false, "kinetic_energy": "O 69%, Co 16%"}, {"frequency_cm-1": 319, "symmetry": "Au (∥ b)", "relative_intensity": 0, "raman_active": false, "kinetic_energy": "O 73%"}, {"frequency_cm-1": 319, "symmetry": "Bu (⊥ b)", "relative_intensity": 2, "raman_active": false, "kinetic_energy": "O 68%, P 21%"}, {"frequency_cm-1": 328, "symmetry": "Ag", "relative_intensity": null, "raman_active": true, "kinetic_energy": "O 85%"}, {"frequency_cm-1": 339, "symmetry": "Bg", "relative_intensity": null, "raman_active": true, "kinetic_energy": "O 86%"}, {"frequency_cm-1": 360, "symmetry": "Bu (⊥ b)", "relative_intensity": 2, "raman_active": false, "kinetic_energy": "O 81%"}, {"frequency_cm-1": 361, "symmetry": "Ag", "relative_intensity": null, "raman_active": true, "kinetic_energy": "O 77%, P 16%"}, {"frequency_cm-1": 365, "symmetry": "Bg", "relative_intensity": null, "raman_active": true, "kinetic_energy": "O 83%"}, {"frequency_cm-1": 374, "symmetry": "Au (∥ b)", "relative_intensity": 0, "raman_active": false, "kinetic_energy": "O 87%"}, {"frequency_cm-1": 378, "symmetry": "Bu (⊥ b)", "relative_intensity": 4, "raman_active": false, "kinetic_energy": "O 75%"}, {"frequency_cm-1": 386, "symmetry": "Bg", "relative_intensity": null, "raman_active": true, "kinetic_energy": "O 75%"}, {"frequency_cm-1": 403, "symmetry": "Au (∥ b)", "relative_intensity": 0, "raman_active": false, "kinetic_energy": "O 89%"}, {"frequency_cm-1": 405, "symmetry": "Ag", "relative_intensity": null, "raman_active": true, "kinetic_energy": "O 88%"}, {"frequency_cm-1": 418, "symmetry": "Bg", "relative_intensity": null, "raman_active": true, "kinetic_energy": "O 87%"}, {"frequency_cm-1": 422, "symmetry": "Bu (⊥ b)", "relative_intensity": 11, "raman_active": false, "kinetic_energy": "O 81%"}, {"frequency_cm-1": 434, "symmetry": "Au (∥ b)", "relative_intensity": 1, "raman_active": false, "kinetic_energy": "O 89%"}, {"frequency_cm-1": 441, "symmetry": "Ag", "relative_intensity": null, "raman_active": true, "kinetic_energy": "O 90%"}, {"frequency_cm-1": 449, "symmetry": "Bg", "relative_intensity": null, "raman_active": true, "kinetic_energy": "O 87%"}, {"frequency_cm-1": 455, "symmetry": "Bu (⊥ b)", "relative_intensity": 14, "raman_active": false, "kinetic_energy": "O 78%"}, {"frequency_cm-1": 464, "symmetry": "Au (∥ b)", "relative_intensity": 8, "raman_active": false, "kinetic_energy": "O 86%"}, {"frequency_cm-1": 465, "symmetry": "Ag", "relative_intensity": null, "raman_active": true, "kinetic_energy": "O 80%, P 17%"}, {"frequency_cm-1": 466, "symmetry": "Bg", "relative_intensity": null, "raman_active": true, "kinetic_energy": "O 90%"}, {"frequency_cm-1": 468, "symmetry": "Bu (⊥ b)", "relative_intensity": 21, "raman_active": false, "kinetic_energy": "O 81%"}, {"frequency_cm-1": 488, "symmetry": "Ag", "relative_intensity": null, "raman_active": true, "kinetic_energy": "O 92%"}, {"frequency_cm-1": 501, "symmetry": "Ag", "relative_intensity": null, "raman_active": true, "kinetic_energy": "O 62%, P 35%"}, {"frequency_cm-1": 502, "symmetry": "Bu (⊥ b)", "relative_intensity": 25, "raman_active": false, "kinetic_energy": "O 65%, P 33%"}, {"frequency_cm-1": 510, "symmetry": "Au (∥ b)", "relative_intensity": 0, "raman_active": false, "kinetic_energy": "O 65%, P 34%"}, {"frequency_cm-1": 514, "symmetry": "Bg", "relative_intensity": null, "raman_active": true, "kinetic_energy": "O 69%, P 24%"}, {"frequency_cm-1": 516, "symmetry": "Bu (⊥ b)", "relative_intensity": 4, "raman_active": false, "kinetic_energy": "O 76%, P 18%"}, {"frequency_cm-1": 533, "symmetry": "Bu (⊥ b)", "relative_intensity": 0, "raman_active": false, "kinetic_energy": "O 81%"}, {"frequency_cm-1": 534, "symmetry": "Au (∥ b)", "relative_intensity": 0, "raman_active": false, "kinetic_energy": "O 78%"}, {"frequency_cm-1": 539, "symmetry": "Ag", "relative_intensity": null, "raman_active": true, "kinetic_energy": "O 66%, P 22%"}, {"frequency_cm-1": 543, "symmetry": "Bg", "relative_intensity": null, "raman_active": true, "kinetic_energy": "O 63%, P 25%"}, {"frequency_cm-1": 550, "symmetry": "Au (∥ b)", "relative_intensity": 10, "raman_active": false, "kinetic_energy": "O 72%, P 24%"}, {"frequency_cm-1": 558, "symmetry": "Ag", "relative_intensity": null, "raman_active": true, "kinetic_energy": "O 74%, P 26%"}, {"frequency_cm-1": 564, "symmetry": "Bg", "relative_intensity": null, "raman_active": true, "kinetic_energy": "O 77%, P 21%"}, {"frequency_cm-1": 574, "symmetry": "Bg", "relative_intensity": null, "raman_active": true, "kinetic_energy": "O 78%"}, {"frequency_cm-1": 576, "symmetry": "Bu (⊥ b)", "relative_intensity": 10, "raman_active": false, "kinetic_energy": "O 72%, P 21%"}, {"frequency_cm-1": 578, "symmetry": "Au (∥ b)", "relative_intensity": 0, "raman_active": false, "kinetic_energy": "O 74%, P 19%"}, {"frequency_cm-1": 612, "symmetry": "Au (∥ b)", "relative_intensity": 3, "raman_active": false, "kinetic_energy": "O 59%, P 41%"}, {"frequency_cm-1": 664, "symmetry": "Ag", "relative_intensity": null, "raman_active": true, "kinetic_energy": "O 62%, P 37%"}, {"frequency_cm-1": 706, "symmetry": "Bu (⊥ b)", "relative_intensity": 3, "raman_active": false, "kinetic_energy": "O 51%, P 34%"}, {"frequency_cm-1": 709, "symmetry": "Au (∥ b)", "relative_intensity": 0, "raman_active": false, "kinetic_energy": "O 57%, P 34%"}, {"frequency_cm-1": 729, "symmetry": "Bg", "relative_intensity": null, "raman_active": true, "kinetic_energy": "O 44%, P 33%, Si 23%"}, {"frequency_cm-1": 744, "symmetry": "Ag", "relative_intensity": null, "raman_active": true, "kinetic_energy": "Si 37%, O 34%, P 29%"}, {"frequency_cm-1": 744, "symmetry": "Bg", "relative_intensity": null, "raman_active": true, "kinetic_energy": "P 37%, O 36%, Si 26%"}, {"frequency_cm-1": 746, "symmetry": "Bu (⊥ b)", "relative_intensity": 1, "raman_active": false, "kinetic_energy": "Si 37%, P 33%, O 30%"}, {"frequency_cm-1": 751, "symmetry": "Ag", "relative_intensity": null, "raman_active": true, "kinetic_energy": "P 58%, O 40%"}, {"frequency_cm-1": 792, "symmetry": "Bg", "relative_intensity": null, "raman_active": true, "kinetic_energy": "P 58%, Si 27%"}, {"frequency_cm-1": 793, "symmetry": "Au (∥ b)", "relative_intensity": 5, "raman_active": false, "kinetic_energy": "P 57%, Si 26%, O 17%"}, {"frequency_cm-1": 798, "symmetry": "Bu (⊥ b)", "relative_intensity": 0, "raman_active": false, "kinetic_energy": "P 61%, Si 25%"}, {"frequency_cm-1": 969, "symmetry": "Bu (⊥ b)", "relative_intensity": 100, "raman_active": false, "kinetic_energy": "O 81%, P 16%", "motion": "stretches P–O"}, {"frequency_cm-1": 971, "symmetry": "Ag", "relative_intensity": null, "raman_active": true, "kinetic_energy": "O 83%, P 15%", "motion": "stretches P–O"}, {"frequency_cm-1": 973, "symmetry": "Bg", "relative_intensity": null, "raman_active": true, "kinetic_energy": "O 81%, P 16%", "motion": "stretches P–O"}, {"frequency_cm-1": 1039, "symmetry": "Bu (⊥ b)", "relative_intensity": 18, "raman_active": false, "kinetic_energy": "O 68%, P 31%", "motion": "stretches P–O"}, {"frequency_cm-1": 1039, "symmetry": "Au (∥ b)", "relative_intensity": 5, "raman_active": false, "kinetic_energy": "O 73%, P 27%", "motion": "stretches P–O"}, {"frequency_cm-1": 1042, "symmetry": "Bg", "relative_intensity": null, "raman_active": true, "kinetic_energy": "O 69%, P 31%", "motion": "stretches P–O"}, {"frequency_cm-1": 1054, "symmetry": "Ag", "relative_intensity": null, "raman_active": true, "kinetic_energy": "O 72%, P 28%", "motion": "stretches P–O"}, {"frequency_cm-1": 1065, "symmetry": "Au (∥ b)", "relative_intensity": 3, "raman_active": false, "kinetic_energy": "O 78%, P 22%", "motion": "stretches P–O"}, {"frequency_cm-1": 1075, "symmetry": "Bu (⊥ b)", "relative_intensity": 96, "raman_active": false, "kinetic_energy": "O 69%, P 30%", "motion": "stretches P–O"}, {"frequency_cm-1": 1095, "symmetry": "Au (∥ b)", "relative_intensity": 12, "raman_active": false, "kinetic_energy": "O 77%, P 23%", "motion": "stretches P–O"}, {"frequency_cm-1": 1105, "symmetry": "Bg", "relative_intensity": null, "raman_active": true, "kinetic_energy": "O 70%, P 29%", "motion": "stretches P–O"}, {"frequency_cm-1": 1116, "symmetry": "Ag", "relative_intensity": null, "raman_active": true, "kinetic_energy": "O 74%, P 25%", "motion": "stretches P–O"}, {"frequency_cm-1": 1131, "symmetry": "Bu (⊥ b)", "relative_intensity": 11, "raman_active": false, "kinetic_energy": "O 79%", "motion": "stretches P–O"}, {"frequency_cm-1": 1138, "symmetry": "Bg", "relative_intensity": null, "raman_active": true, "kinetic_energy": "O 75%", "motion": "stretches P–O"}, {"frequency_cm-1": 1153, "symmetry": "Au (∥ b)", "relative_intensity": 34, "raman_active": false, "kinetic_energy": "O 78%", "motion": "stretches P–O"}, {"frequency_cm-1": 1154, "symmetry": "Ag", "relative_intensity": null, "raman_active": true, "kinetic_energy": "O 80%", "motion": "stretches P–O"}, {"frequency_cm-1": 1188, "symmetry": "Bu (⊥ b)", "relative_intensity": 28, "raman_active": false, "kinetic_energy": "O 79%", "motion": "stretches P–O"}, {"frequency_cm-1": 1188, "symmetry": "Au (∥ b)", "relative_intensity": 32, "raman_active": false, "kinetic_energy": "O 61%, P 39%", "motion": "stretches P–O"}, {"frequency_cm-1": 1190, "symmetry": "Ag", "relative_intensity": null, "raman_active": true, "kinetic_energy": "O 64%, P 36%", "motion": "stretches P–O"}, {"frequency_cm-1": 1192, "symmetry": "Bg", "relative_intensity": null, "raman_active": true, "kinetic_energy": "O 64%, P 33%", "motion": "stretches P–O"}, {"frequency_cm-1": 1199, "symmetry": "Bu (⊥ b)", "relative_intensity": 0, "raman_active": false, "kinetic_energy": "O 60%, P 40%", "motion": "stretches P–O"}, {"frequency_cm-1": 1199, "symmetry": "Ag", "relative_intensity": null, "raman_active": true, "kinetic_energy": "O 60%, P 40%", "motion": "stretches P–O"}, {"frequency_cm-1": 1204, "symmetry": "Bg", "relative_intensity": null, "raman_active": true, "kinetic_energy": "O 66%, P 32%", "motion": "stretches P–O"}, {"frequency_cm-1": 1210, "symmetry": "Bu (⊥ b)", "relative_intensity": 16, "raman_active": false, "kinetic_energy": "O 63%, P 35%", "motion": "stretches P–O"}, {"frequency_cm-1": 1221, "symmetry": "Au (∥ b)", "relative_intensity": 44, "raman_active": false, "kinetic_energy": "O 60%, P 39%", "motion": "stretches P–O"}, {"frequency_cm-1": 1231, "symmetry": "Bg", "relative_intensity": null, "raman_active": true, "kinetic_energy": "O 71%, P 21%", "motion": "stretches P–O"}, {"frequency_cm-1": 1259, "symmetry": "Au (∥ b)", "relative_intensity": 0, "raman_active": false, "kinetic_energy": "O 81%, P 18%", "motion": "stretches P–O"}, {"frequency_cm-1": 1269, "symmetry": "Ag", "relative_intensity": null, "raman_active": true, "kinetic_energy": "O 78%, P 21%", "motion": "stretches P–O"}]}, "ground_state": {"method": "r²SCAN+U", "program": "dft", "energy_above_hull_meV_per_atom": 0, "magnetic_order": "antiferromagnetic"}, "notes_on_the_results": {"notes": ["The second strongest line, at 1075 cm⁻¹, is 96% as strong as the strongest, so a small error could make them change places.", "The Born charges, as means over directions and each element's atoms, are 2.30 for Co, 3.89 for Si, 3.75 for P and −1.68 for O. A line's dipole needn't follow from the mean Born charges, since their principal values run from −3.72 to −0.97 for O."]}, "run_times": {"this_property": ["r²SCAN+U finite-difference Γ-point phonons with their ground state (42 atoms, 25 k-points, spin-polarised): 4.5 h on 16 vCPUs (AMD EPYC).", "r²SCAN+U single point with Berry-phase polarisation, 64 runs (42 atoms, 50 k-points, spin-polarised): 4.3 to 7.3 min each on 16 vCPUs (AMD EPYC), summing to 6.7 h.", "HSE06 single point (42 atoms, 9 k-points, spin-polarised): 13 min on 16 vCPUs (AMD EPYC).", "HSE06 DFPT permittivity and Born charges with their ground state (42 atoms, 9 k-points, spin-polarised): 46 min on 32 vCPUs (AMD EPYC).", "Together these used 207 vCPU-hours."]}}